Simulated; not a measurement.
{"formula": "Tl3Sc3PaS8", "space_group": "R-3m", "property": "electric field gradients and quadrupole couplings", "method": {"name": "r²SCAN+rVV10", "program": "dft", "known_error": "In our tests on 74 crystals, none a known magnet or with a U, 83 quadrupole couplings lay typically 10% from the measured ones, but small ones can be far off, and in four salts with nearly degenerate d orbitals Fe's Mössbauer splittings were mostly 1.6 to 3 times too large."}, "notes": ["The gradients are for atoms at rest. Vzz is the tensor's principal value of largest size. A coupling is the size of eQVzz/h, for the isotope's tabulated quadrupole moment Q (Stone, IAEA, INDC(NDS)-0833, 2021). A site's number counts its element's sites in the structure's order.", "Spin–orbit coupling is left out, which can move the gradients at and beside Tl and Pa. In our tests it moved some heavy elements' by next to nothing, and Bi's in Bi₂Se₃ by over half.", "We haven't compared a gradient at Tl with measurement, so the known error doesn't cover it.", "The gradients are those of the magnetic state, whose order, uneven filling of the orbitals or slight distortion can give a site a gradient or an asymmetry that the structure's symmetry forbids. Where it makes a site's atoms differ, the largest is given. An NQR line leaves out the hyperfine field of that order, which would split it.", "The remaining notes are on the crystal's structure and ground state.", "Few compounds of Pa have been made, so a missing competing phase is likelier than usual.", "A partly filled 5f shell has several states in r²SCAN, and a calculation can end in one that is up to 0.1 eV per atom above the lowest, with another gap and another ranking of the magnetic orders.", "r²SCAN puts the filled 5f levels of protactinium too high and the empty ones too low, so the real gap may be much wider than r²SCAN's.", "The ground state's band edges weren't searched for again with spin–orbit coupling, so its gap with that may be too wide. The ground state's two gaps alone don't show whether spin–orbit coupling has inverted the bands.", "With spin–orbit coupling a gap in r²SCAN+rVV10 is usually too narrow, unless the bands are inverted, so it needn't be nearer the real one than the gap without.", "r²SCAN+rVV10 can choose the wrong magnetic order, or give one to a crystal that really has none."], "caution": "Some of these results are doubtful; see the notes after them.", "values": {"sites": {"Tl": {"Vzz_1e21_V_per_m2": -7.72, "asymmetry": 0.37}, "Sc": {"Vzz_1e21_V_per_m2": 0.47, "asymmetry": 0.81, "Vzz_axis": "at 60° to its shortest bond (to S)", "isotope": "45Sc", "quadrupole_coupling_size_MHz": 2.48, "highest_NQR_line_MHz": 0.495}, "Pa": {"Vzz_1e21_V_per_m2": null}, "S1": {"Vzz_1e21_V_per_m2": 0.8, "asymmetry": 0.01, "isotope": "33S", "quadrupole_coupling_size_MHz": 1.34, "highest_NQR_line_MHz": 0.668}, "S2": {"Vzz_1e21_V_per_m2": -3.58, "asymmetry": 0.24, "isotope": "33S", "quadrupole_coupling_size_MHz": 6.01, "highest_NQR_line_MHz": 3.03}}}, "structure": {"cell": {"a": 7.637, "c": 22.379}, "sites": [["Tl", "9d", 0.5, 0, 0.5], ["Sc", "9e", 0.5, 0, 0], ["Pa", "3a", 0, 0, 0], ["S", "6c", 0, 0, 0.2709], ["S", "18h", 0.1602, 0.8398, 0.602]], "relaxed_in": "r²SCAN+rVV10", "starting_structure": "a calculated one from the Alexandria database"}, "ground_state": {"method": "r²SCAN+rVV10", "program": "dft", "energy_above_hull_meV_per_atom": 38, "magnetic_order": "antiferromagnetic", "kind_of_order_is_decided_in_this_method": false}, "notes_on_the_results": {"notes": ["In 10²¹ V/m², Vzz comes out as +13.6 (asymmetry 0.01) at Pa. That isn't given as a value, since the f shell may be partly filled, and this calculation can't be relied on for which of its orbitals are filled.", "Where the asymmetry is near 1, Vzz's sign and axis say little.", "The remaining notes are on the crystal's structure and ground state.", "The ground state's moments on protactinium are the spins alone, without the orbital moments that spin–orbit coupling brings. The real moments on protactinium, and their order, may be quite different, or they may vanish.", "The magnetic order is undecided, since the states that were compared may fill their orbitals differently."]}, "run_times": {"this_property": ["r²SCAN+rVV10 single point with electric field gradients (30 atoms, 60 k-points, spin-polarised): 60 s on 16 vCPUs (AMD EPYC)."]}}